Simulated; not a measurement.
{"formula": "TaVO5", "space_group": "P2_1/c", "property": "large polarons", "method": {"name": "r²SCAN, by Fröhlich's model and Feynman's solution of it, from the band masses, the Born charges and the vibrations at Γ", "program": "dft", "known_error": "In our tests on six simple semiconductors and halides, the electrons' coupling lay within 20% of the value that follows from measurements in five (listed by Devreese, arXiv:cond-mat/0004497) and was half of it in CuCl (whose measured phonon we took from memory), and holes, edges of d or f bands and compounds of Pb, Bi or Po weren't tested."}, "notes": ["Spin–orbit coupling is left out. Where an edge is made of the levels of Ta, other than s levels, it can change that carrier's mass severalfold, and the other values change with the mass.", "Masses are in electron masses, at the polar phonons' energy from each band edge, and α is the Fröhlich coupling. The model leaves out short-range forces, which can trap a carrier whatever its α.", "The remaining notes are on the crystal's structure and ground state.", "In our tests on thirteen oxides of pentavalent V, the gap in r²SCAN was from 13% narrower than the measured one to 30% wider, and more often wider."], "values": {"electron_frohlich_coupling": 2.43, "electron_polaron_binding_meV": 195, "electron_polaron_mass_m_e": 1.4, "hole_frohlich_coupling": 5.19, "hole_polaron_binding_meV": 440, "hole_polaron_mass_m_e": null, "mean_longitudinal_polar_phonon_meV": 78}, "structure": {"cell": {"a": 13.778, "b": 5.53, "c": 13.901, "beta": 120.34}, "sites": [["Ta", "4e", 0.0587, 0.2472, 0.3578], ["Ta", "4e", 0.4413, 0.7486, 0.7991], ["V", "4e", 0.1544, 0.7406, 0.562], ["V", "4e", 0.3457, 0.2424, 0.9076], ["O", "4e", 0.0054, 0.5197, 0.2604], ["O", "4e", 0.0768, 0.7452, 0.1268], ["O", "4e", 0.1194, 0.5251, 0.9724], ["O", "4e", 0.128, 0.0237, 0.9925], ["O", "4e", 0.2045, 0.248, 0.3654], ["O", "4e", 0.2953, 0.7425, 0.1611], ["O", "4e", 0.3749, 0.522, 0.3669], ["O", "4e", 0.378, 0.0234, 0.3509], ["O", "4e", 0.423, 0.2371, 0.5499], ["O", "4e", 0.4971, 0.0192, 0.757]], "relaxed_in": "r²SCAN", "starting_structure": "a calculated one from the Materials Project"}, "ground_state": {"method": "r²SCAN", "program": "dft", "energy_above_hull_meV_per_atom": 0, "magnetic_order": "none"}, "notes_on_the_results": {"notes": ["ε∞ is 4.39 and ε₀ is 31.7, and 1/ε∞ − 1/ε₀, as a mean over directions, is 0.195. The longitudinal polar modes that screen most lie between 36 and 124 meV. One mean stands for them only roughly.", "Electrons, at Γ: the conductivity mass is 0.83, and α uses ⟨√m⟩² = 0.80. Summed over the polar modes, α is 2.43, and with a mean phonon of 78 meV the length √(ħ/2mω) is 7.8 Å. The polaron is bound by 195 meV, and its mass is 1.4.", "Holes, at Γ: the conductivity mass is 3.4, and α uses ⟨√m⟩² = 3.8, over 3 bands. Summed over the polar modes, α is 5.19, and with a mean phonon of 78 meV the length √(ħ/2mω) is 3.6 Å. The polaron is bound by 440 meV, and its mass is 24. With the band's anisotropy, the coupling adds to the polaron's mass, to first order, as α = 7.22 would in a round band. The bands' mixing, which is left out, would make the polaron heavier. By direction and band, the masses run from about 1.5 to 19 or more, so one mass stands for them only roughly. The polaron's mass counts as no value, since at so strong a coupling it rises steeply with any error in α, and the carrier may trap itself.", "Each band within 0.12 eV of an edge is calculated out to 0.4 Å⁻¹ from it, and interpolated smoothly between the calculated directions. The conductivity mass is from the carriers' mean squared speed in those bands, by Boltzmann's weights. Their kT is set to two fifths of the phonons' energy, so that a parabolic band's current would be carried at that energy.", "For the coupling and the range of masses, a band is taken as a parabola in each direction, which understates α and the polaron's mass where it flattens further out. Where it doesn't reach the phonons' energy, the parabola is fitted where it comes nearest to that, and is rough. In the coupling, a split-off band counts by its Boltzmann factor at 300 K, or is left out if it's over 0.04 eV away and flat in some direction. A polaron's mass is the conductivity mass times the factor that Feynman's whole solution gives for the ellipsoid that best fits its band."]}, "run_times": {"this_property": ["r²SCAN DFPT Γ-point phonons, permittivity and Born charges with their ground state (56 atoms, 16 k-points, further k-points of its own for the field's response): 8.1 min on 16 vCPUs (AMD EPYC).", "r²SCAN single point with band energies (56 atoms, 12 k-points, bands at 105 k-points): 87 s on 16 vCPUs (AMD EPYC).", "Together these used 2.5 vCPU-hours."]}}